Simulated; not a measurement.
{"formula": "Y(BH4)3", "space_group": "Fm-3c", "property": "point defect", "of": {"defect": "Si on B's site"}, "method": {"name": "r²SCAN supercell at one k-point, searched from several starting structures in PBEsol, corrected for its size, and set against HSE06's band edges", "program": "VASP 6.6.1, with our DFT code for the band edges and the permittivity, and pydefect 0.10.1 for the correction"}, "notes": ["Charges from +1 to −1 were calculated, in a supercell of 128 atoms whose images lie 11.0 Å apart. There, at one mean-value k-point, away from Γ, VASP relaxed eleven defect structures with PBEsol, and then, with r²SCAN, the best at each charge that the defect held. A relaxation stops, often at its first step in the second functional, once it is predicted to gain under 4 meV more in the first or 8 meV in the second, and that gain is counted. One that runs out of steps may have up to 50 meV left. The size correction (after Kumagai and Oba) uses a static permittivity of 5.0.", "The remaining notes are on the crystal's structure and ground state.", "The gap in r²SCAN is typically 20 to 30% too narrow, by our tests."], "caution": "Some of these results are doubtful; see the notes after them.", "values": {"host_band_gap_eV": 5.89, "stable_charges": [1, 0, -1], "transition_levels": [{"charges": "+1/0", "above_valence_band_eV": 4.71, "below_conduction_band_eV": 1.18}, {"charges": "0/-1", "above_valence_band_eV": 5.08, "below_conduction_band_eV": 0.81}], "formation_energy_with_fermi_level_at_valence_band_top_eV": {"+1": -1.82, "0": 2.89, "-1": 7.97}, "formation_energy_with_fermi_level_in_mid_gap_eV": 1.13, "growth_for_these_energies": {"chemical_potentials_from_elements_at_0_K_eV": {"Si": 0.0, "B": -0.26}, "in_equilibrium_with": ["elemental Si", "solid YH₃ from the Materials Project", "solid YB₄ from the Materials Project"]}, "unpaired_electrons": {"+1": 0, "0": 1, "-1": 0}, "capture_of_a_carrier": {"charge_before": 0, "captures": "hole", "zero_phonon_line_eV": 4.71, "relaxation_energy_eV": 1.83, "mean_phonon_energy_meV": 106, "huang_rhys_factor": 17.3, "classical_barrier_to_nonradiative_capture_eV": 1.13, "emission_peak_if_radiative_eV": 2.88, "emission_width_at_300_K_eV": 1.05}}, "structure": {"cell": {"a": 10.993}, "sites": [["Y", "8b", 0, 0, 0], ["B", "24c", 0.25, 0, 0], ["H", "96i", 0, 0.0927, 0.1886]], "relaxed_in": "r²SCAN", "starting_structure": "a calculated one from the Open Quantum Materials Database"}, "ground_state": {"method": "r²SCAN", "program": "our DFT code", "energy_above_hull_meV_per_atom": 0, "magnetic_order": "none"}, "notes_on_the_results": {"notes": ["Aligned by the mean electrostatic potential, HSE06's valence-band top lies 0.54 eV below r²SCAN's, and its conduction-band bottom 0.28 eV above r²SCAN's, whose gap is 5.07 eV with the supercell's settings. Unless it is said below, a deep level stays put while those edges move, so its depth changes by that edge's shift.", "At a charge of +1, it has 4 H at 1.47 Å, where B had 4 H at 1.22 Å. At a charge of 0, with one unpaired electron and 34% of the atoms' spin on one Si, it has 4 H at 1.51 to 1.56 Å, where B had 4 H at 1.22 Å, and lies 0.3 Å off the site, and one H atom has moved 0.7 Å off its site. At a charge of −1, it has 4 H at 1.54 to 1.66 Å, where B had 4 H at 1.22 Å, and lies 0.5 Å off the site, and one H atom has moved 1.0 Å off its site.", "By these energies the crystal can't form from H₂ at 1000 K and 1 bar (−0.71 eV for H), so the growth that needs the least of that gas is taken, whether or not it is the best.", "At a charge of 0 the defect can capture a hole from the valence-band top, which frees 4.71 eV. The atoms then move, by 2.8 amu^½ Å in mass-weighted distance, and give 1.83 eV to phonons, so the emission peaks at 2.88 eV. Of that relaxation, 0.26 eV is the correction for the cell's size, mostly for the ions' polarisation beyond it. The motion and its forces are only those within the cell. By the forces that set off that motion, the phonons' mean energy is 106 meV, and so the Huang–Rhys factor is 17. That makes the band 1.04 eV wide at half its height in the cold, and 1.05 eV at 300 K. The two states' parabolas cross 1.1 eV up, which is the classical barrier to capture without light. Any error in HSE06's gap passes into these energies. Stiff modes rule the phonons' mean energy, so the Huang–Rhys factor is a lower bound. The hole is taken from its band's edge, though by this method it first traps itself in this crystal, by 0.84 eV, which would lower the zero-phonon line by as much. In our tests in GaN, this method's emission peaks were 0.15 to 0.9 eV too low.", "With the Fermi level less than 1.82 eV above the valence-band top its energy is below zero, so it would form until it had pushed the Fermi level back. The supercell's shape and volume were held, and the strain around this Si reaches its images, so the formation energies may be too high or too low.", "Only the nearest neighbours are listed, so longer bonds may be left out. HSE06 often makes so wide a gap too narrow, by a few tenths of an eV or, in the widest, by over 2 eV, so levels may lie further from one edge or both than is given, and one just inside the true gap may be missed. The edges' error also passes into the formation energies of charged states, and of those with a shallow or localised carrier."], "on_the_method": {"known_error": "Twenty donors' levels were 0.15 eV from measured ones on average, but the seven deeper than 0.1 eV were 0.4 off and the worst 1.4; formation energies were 0.5 eV off for Schottky and Frenkel pairs, nearly all in halides, and a like calculation of neutral oxygen vacancies was 0.8 eV off."}}, "run_times": {"this_property": ["Our DFT code, r²SCAN single point (32 atoms, 3×3×3 k-mesh): 4 s on 4 vCPUs (AMD EPYC).", "Our DFT code, HSE06 single point (32 atoms, 16 k-points): 14 s on 16 vCPUs (Intel Xeon).", "Our DFT code, r²SCAN single point with band energies (32 atoms, 4×4×4 k-mesh, bands at 4 k-points): 4 s on 4 vCPUs (AMD EPYC).", "Our DFT code, r²SCAN DFPT Γ-point phonons, permittivity and Born charges with their ground state (32 atoms, 3×3×3 k-mesh, further k-points of its own for the field's response): 15 s on 16 vCPUs (AMD EPYC).", "pydefect, finite-size charge corrections, 12 runs: 2 to 3 s each on 4 vCPUs (AMD EPYC), summing to 27 s.", "Its runs, timed or not, include those on the perfect crystal, and any on an element, but not those behind its hull of competing phases."]}}